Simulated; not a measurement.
{"formula": "Ge2S3", "space_group": "Pnma", "property": "point defect", "of": {"defect": "As on S's site", "site": ["S", "4c", 0.025, 0.25, 0.3962]}, "method": {"name": "HSE06 supercell at one k-point, with the atoms held where r²SCAN+rVV10 left them after a search in PBEsol, and corrected for its size", "program": "VASP 6.6.1, with our DFT code for the band gap and the permittivities, and pydefect 0.10.1 for the correction"}, "notes": ["Only the nearest neighbours are listed, so longer bonds may be left out."], "caution": "Some of these results are doubtful; see the notes after them.", "values": {"host_band_gap_eV": 0.99, "stable_charges": null, "transition_levels": [{"charges": "+1/-1", "above_valence_band_eV": null, "below_conduction_band_eV": null}]}, "structure": {"cell": {"a": 8.741, "b": 3.472, "c": 13.639}, "sites": [["Ge", "4c", 0.0546, 0.25, 0.1631], ["Ge", "4c", 0.1523, 0.25, 0.5518], ["S", "4c", 0.025, 0.25, 0.3962], ["S", "4c", 0.1759, 0.25, -0.0011], ["S", "4c", 0.2664, 0.25, 0.709]], "relaxed_in": "r²SCAN+rVV10", "starting_structure": "a guess, made by putting other elements into another crystal's structure, and relaxing or resizing it with learned potentials"}, "ground_state": {"method": "r²SCAN+rVV10", "program": "our DFT code", "energy_above_hull_meV_per_atom": 83, "magnetic_order": "none"}, "notes_on_the_results": {"notes": ["Charges from +1 to −1 were calculated, in a supercell of 80 atoms whose images lie 11.2 Å apart. There, at one mean-value k-point, away from Γ, VASP relaxed twelve defect structures with PBEsol, and then, with r²SCAN+rVV10, the best at each charge that the defect held. A relaxation stops, often at its first step in the second functional, once it is predicted to gain under 4 meV more in the first or 8 meV in the second, and that gain is counted. One that runs out of steps may have up to 50 meV left. The size correction (after Kumagai and Oba) uses a static permittivity of 13 to 21 by axis. Of three sites it is on the one that is lowest at a charge of −1, by 0.18 and 0.28 eV in PBEsol. Its other charges were started only there, and on another site its levels may differ.", "VASP then ran HSE06 on two of the defect's structures and on the perfect cell, with the atoms held. Those are the states that were stable in r²SCAN or might become so, and the hybrid hasn't tested any other charge. The valence-band top is the perfect cell's highest level, moved by r²SCAN's step from its k-point to the true top, and the gap of 1.0 eV is HSE06's by our DFT code.", "As the Fermi level rises through the gap, the defect's charge seems to go from +1 to −1. (+1/−1) isn't settled: at a charge of 0, not every starting structure settled in the search for a distortion that traps its electron. Whatever that state's energy, the charges +1 and −1 cross 0.81 eV above the valence-band top and 0.18 eV below the conduction-band bottom, so the donor level is at least that deep. The charge of −1 may not be stable at all, since the state at a charge of 0 may lie lower.", "Counting from the valence-band top, the study from r²SCAN+rVV10's energies, in the same gap, has (+1/−1) unsettled at 0.68 eV.", "At a charge of −1, it has 2 S at 2.30 Å and 1 Ge at 2.40 Å, where S had 3 Ge at 2.40 to 2.43 Å (of which 2 Ge are now 3.53 Å away), and lies 1.6 Å off the site, and one Ge atom has moved 0.9 Å off its site. At a charge of +1, it has 2 S at 2.27 to 2.35 Å and 1 Ge at 2.41 Å, where S had 3 Ge at 2.40 to 2.43 Å (of which 2 Ge are now 3.38 to 3.95 Å away), and lies 1.7 Å off the site, and one Ge atom has moved 0.9 Å off its site.", "Not every starting structure settled in the search for a distortion that traps an electron at a charge of +1, so a lower state at a charge of 0 may have been missed.", "The remaining notes are on the crystal's structure and ground state.", "At its size, the gap in r²SCAN+rVV10 is typically 20 to 40% too narrow, by our tests, and can be under half the real one."], "on_the_method": {"known_error": "Only two deep acceptors' levels were checked, which were 0.06 and 0.13 eV deeper than measured."}}, "run_times": {"this_property": ["Our DFT code, r²SCAN single point, 2 runs (20 atoms): 10 s (20 k-points) and 21 s (96 k-points) on 4 vCPUs.", "Our DFT code, r²SCAN single point with band energies, 2 runs (20 atoms, 60 k-points): 8 s (bands at 26 k-points) and 14 s (bands at 85 k-points) on 16 vCPUs (AMD EPYC).", "Our DFT code, r²SCAN single point with band energies (20 atoms, 60 k-points, bands at 7 k-points): 15 s on 4 vCPUs (AMD EPYC).", "Our DFT code, HSE06 single point with band energies (20 atoms, 32 k-points, bands at 5 k-points): 3.5 min on 32 vCPUs (AMD EPYC).", "Our DFT code, r²SCAN single point with band energies (20 atoms, 72 k-points, bands at 4 k-points): 23 s on 4 vCPUs (Intel Xeon).", "Our DFT code, r²SCAN DFPT Γ-point phonons, permittivity and Born charges with their ground state (20 atoms, 96 k-points, further k-points of its own for the field's response): 1.8 min on 16 vCPUs (AMD EPYC).", "pydefect, finite-size charge corrections, 13 runs: 2 to 3 s each on 4 vCPUs, summing to 31 s.", "Its runs, timed or not, include those on the perfect crystal, and the semilocal search for the defect's structures."]}}